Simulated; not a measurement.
{"formula": "CrCl2", "space_group": "Pnnm", "property": "relaxed structure and ground state", "method": {"name": "vdW-DF2", "program": "VASP 6.6.1", "in_general": "The crystal is relaxed with density functional theory in VASP, a plane-wave PAW code, using vdW-DF2, a nonlocal van der Waals functional, with spin. DFT starts from a learned potential's guess (PET-MAD or PET-OMat) where that lies near the starting structure, and from the starting structure too where the guess goes far. A few collinear magnetic orders are tried wherever a moment survives, and the relaxation keeps the starting symmetry unless such an order lowers it. All this is at 0 K, for perfectly ordered crystals, without zero-point energy, spin–orbit coupling or a Hubbard U. VASP gives the energies, forces and stresses, and our own optimiser moves the atoms and the cell, with the stress corrected for the finite cutoff.", "caveats": ["This functional's exchange is a GGA's, which makes a magnetic insulator's gap far too narrow, or closes it. In our test rev-vdW-DF2 gave NiCl₂ 1.0 eV, where HSE06 gave 4.2."]}, "notes": ["This functional's exchange is a GGA's, which makes a magnetic insulator's gap far too narrow, or closes it. In our test rev-vdW-DF2 gave NiCl₂ 1.0 eV, where HSE06 gave 4.2."], "structure": {"cell": {"a": 6.078, "b": 6.94, "c": 3.52}, "sites": [["Cr", "2a", 0, 0, 0], ["Cl", "4g", 0.2703, 0.3681, 0]], "relaxed_in": "vdW-DF2", "starting_structure": "a measured one from the Crystallography Open Database", "before_relaxation": {"space_group": "Pnnm", "cell": {"a": 5.957, "b": 6.621, "c": 3.48}, "sites": [["Cr", "2a", 0, 0, 0], ["Cl", "4g", 0.27, 0.359, 0]]}}, "values": {"volume_Å3_per_atom": 24.74, "density_g_per_cm3": 2.75, "formation_energy_eV_per_atom": -1.275, "band_gap_eV": 1.1, "least_direct_gap_eV": 1.14, "magnetic_order": "antiferromagnetic", "net_spin_moment_μB_per_formula_unit": 0.0, "largest_atomic_spin_moment_μB": 3.37}, "measured": ["Measured at an unlisted temperature: a = 5.957 Å, b = 6.621 Å and c = 3.480 Å (Tracy et al., Acta Crystallographica 14, 927, 1961; COD 2310476). The relaxed volume is 8.2% larger. In the measured cell, the relaxed fractional coordinates put every atom within 0.06 Å of its measured place."], "notes_on_the_results": {"notes": ["Relaxed CrCl₂: space group Pnnm, 6 atoms in the primitive cell, 24.74 Å³ per atom, 2.75 g/cm³", "Neighbours: Cr has 6 Cl (4 at 2.43 and 2 at 3.04 Å) [CrCl₆ octahedron, uneven bonds, angles 87 to 93°]. Cl has 3 Cr (2 at 2.43 and 1 at 3.04 Å, the nearest two 93° apart). The shortest Cr–Cr distance is 3.52 Å.", "The strongest bonds, judged by their lengths, form chains, and the shortest contact between those is Cr–Cl at 3.04 Å.", "DFT ends in this structure both from the starting structure and from a learned potential's guess.", "Formation energy: −1.275 eV per atom, from antiferromagnetic bcc Cr (space group Im-3m) and Cl₂ molecules.", "Magnetism: antiferromagnetic, with no net moment. Spins are opposed in all of the Cr–Cr pairs at 3.52 Å and in half at 4.94 Å. The spins form (111) layers 1.4 Å apart, two up and two down. The moments within atomic spheres, whose radii are about 0.4 of each atom's shortest bond and so grow with it, are Cr ±3.37 μB.", "This is the lowest state found from 13 collinear starts. On the structure relaxed from parallel spins, rougher runs with fewer k-points give the states these energies in meV per Cr, by the share of Cr–Cr pairs that are opposed: this order (all at 3.57 Å, all at 6.07 Å and all at 6.89 Å), −17.0; all at 3.57 Å, half at 6.07 Å and all at 6.89 Å, −16.8; all at 3.57 Å, half at 6.07 Å and half at 6.89 Å, −16.6; all at 3.57 Å, none at 6.07 Å and none at 6.89 Å, −16.4; parallel, 0. With each relaxed and with the full k-points, this state lies 19.9 meV per Cr below parallel spins. The list leaves out further states, from −16.4 up.", "Band gap (vdW-DF2): 1.10 eV, indirect. The least direct gap is 1.14 eV. That is in the zone of the magnetic cell, which is twice as large as the crystal's primitive cell and folds its bands."]}, "run_times": {"this_calculation": ["VASP, vdW-DF2 single point, 20 runs (spin-polarised): from 30 s (6 atoms, 45 k-points, light settings) to 2.2 min (12 atoms, 32 k-points, light settings) on 16 vCPUs, summing to 21 min.", "VASP, vdW-DF2 single point, 4 runs (24 atoms, spin-polarised, light settings): from 2.2 min to 3.5 min (both of those: 20 k-points) on 32 vCPUs (AMD EPYC), summing to 12 min.", "The learned potential PET-OMat, finite-difference Hessian to precondition DFT's relaxation, 8 runs: from 9 s to 13 s (both of those: 6 atoms) on 4 vCPUs (AMD EPYC), summing to 88 s.", "VASP, vdW-DF2 relaxation, 9 runs (spin-polarised): from 2.0 min (6 atoms, 60 k-points, 3 steps) to 13 min (12 atoms, 96 k-points, 3 steps) on 16 vCPUs, summing to 59 min.", "VASP, vdW-DF2 single point with band energies (12 atoms, 96 k-points, bands at 102 k-points, spin-polarised): 8.2 min on 16 vCPUs (Intel Xeon).", "Together these used 30 vCPU-hours."]}}